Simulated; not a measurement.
{"formula": "BaSr2Cu3O6", "space_group": "P4/mmm", "property": "magnetic ground state among collinear orders", "method": {"name": "r²SCAN", "program": "dft", "known_error": "On oxides and halides that come out as metals without a U in our tests, it told rightly whether a magnet has a net moment or is an antiferromagnet in 25 of 44, and gave moments to 32 of 38 that have no magnetic order. Its competing phases and elements may have used any of our builds. Put on one zero, their energies agreed within 0.13 meV per atom in nine of ten, but about one magnetic run in fifty ended in another state."}, "notes": ["The moments are spins alone, and a site's is that within a sphere whose radius is about 0.4 of its atom's shortest bond.", "A label such as Cu1 counts that element's sites, in the structure's order.", "Without a U, r²SCAN can turn an insulating oxide or halide with moments into a metal.", "r²SCAN can give a metal moments that are too large, or that the real one lacks, and can choose the wrong order."], "caution": "Some of these results are doubtful; see the notes after them.", "structure": {"cell": {"a": 3.814, "c": 12.267}, "sites": [["Ba", "1a", 0, 0, 0], ["Sr", "2g", 0, 0, 0.3051], ["Cu", "1d", 0.5, 0.5, 0.5], ["Cu", "2h", 0.5, 0.5, 0.1691], ["O", "2h", 0.5, 0.5, 0.3562], ["O", "4i", 0, 0.5, 0.1601]], "relaxed_in": "r²SCAN", "starting_structure": "a calculated one from the Alexandria database"}, "values": {"magnetic_order": "antiferromagnetic", "kind_of_order_is_decided_in_this_method": false, "net_moment_μB_per_formula_unit": 0.0, "site_moments_μB": {"Cu1": [0.19, -0.19], "Cu2": [0.23, -0.23], "O1": [0.08, -0.08]}, "list_of_orders": [{"order": "spins opposed in none of the Cu1–Cu1 pairs at 3.81 Å, none of the Cu2–Cu2 pairs at 3.81 Å, none of the Cu1–Cu2 pairs at 4.06 Å and all of the Cu2–Cu2 pairs at 4.15 Å", "energy_meV_per_magnetic_atom": -0.2}, {"order": "spins opposed in none of the Cu1–Cu1 pairs at 3.81 Å, none of the Cu2–Cu2 pairs at 3.81 Å, half of the Cu1–Cu2 pairs at 4.06 Å and all of the Cu2–Cu2 pairs at 4.15 Å", "energy_meV_per_magnetic_atom": -0.1}, {"order": "spins opposed in none of the Cu1–Cu1 pairs at 3.81 Å, none of the Cu2–Cu2 pairs at 3.81 Å, all of the Cu1–Cu2 pairs at 4.06 Å and all of the Cu2–Cu2 pairs at 4.15 Å", "energy_meV_per_magnetic_atom": -0.1}, {"order": "parallel spins (0.2 μB on only 1/3 of the Cu)", "energy_meV_per_magnetic_atom": 0}, {"order": "the ground state's order (spins opposed in all of the Cu1–Cu1 pairs at 3.81 Å, all of the Cu2–Cu2 pairs at 3.81 Å, none of the Cu1–Cu2 pairs at 4.06 Å and all of the Cu2–Cu2 pairs at 4.15 Å)", "energy_meV_per_magnetic_atom": 1.0}, {"order": "spins opposed in all of the Cu1–Cu1 pairs at 3.81 Å, all of the Cu2–Cu2 pairs at 3.81 Å, all of the Cu1–Cu2 pairs at 4.06 Å and all of the Cu2–Cu2 pairs at 4.15 Å", "energy_meV_per_magnetic_atom": 3.6}]}, "ground_state": {"method": "r²SCAN", "program": "dft", "energy_above_hull_meV_per_atom": 94}, "notes_on_the_results": {"notes": ["By their coarse meshes of k-points, the list's energies can be several meV off.", "The magnetic order is undecided, since the lowest states are too close to rank with confidence. One of them has a net moment of 0.3 μB per formula unit, and the values are for another. Spins are opposed in all of the Cu1–Cu1 pairs at 3.81 Å and in all of the Cu2–Cu2 pairs at 3.81 Å. The pairs that O bridges at over 140° are Cu–O–Cu at 3.81 Å (173°), all opposed; and Cu–O–Cu at 4.06 Å (180°), all parallel.", "This is the lowest state found from 18 collinear starts. The list's distances and energies, per Cu, are from rougher runs with fewer k-points, on the structure relaxed from parallel spins. With the full k-points, and relaxed only where that promised a gain, this state lies 2.5 meV per Cu below the state whose large Cu spins are parallel. The order that is lowest in the list has no final run to set against this one, so the pattern of the opposed spins is in doubt. The list leaves out further states, from +0.1 up."]}}